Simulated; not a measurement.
{"formula": "LiTlSrF6", "space_group": "P312", "property": "band gap", "method": {"name": "HSE06, without phonons or spin–orbit coupling, but for the values that name the coupling", "program": "dft"}, "notes": ["HSE06's band edges were sought on its k-mesh, at points where the ground state's bands lie at or near their edges, and where its own levels pointed to a narrower gap. So a place that symmetry doesn't fix is usually taken from those bands, and is only rough.", "The change that spin–orbit coupling makes to the gap is from HSE06 made self-consistent with it.", "Coordinates of k are in the reciprocal axes of the conventional cell."], "values": {"band_gap_eV": 5.67, "gap_type": "indirect", "valence_top_at": "near k = (0.66, −0.33, 0.18)", "conduction_bottom_at": "Γ", "least_direct_gap_eV": 5.78, "least_direct_gap_at": "near k = (0, 0, 0.02)", "band_gap_with_spin_orbit_eV": 5.64, "least_direct_gap_with_spin_orbit_eV": 5.75}, "structure": {"cell": {"a": 5.441, "c": 5.299}, "sites": [["Li", "1a", 0, 0, 0], ["Tl", "1c", "1/3", "2/3", 0], ["Sr", "1f", "2/3", "1/3", 0.5], ["F", "6l", 0.0145, 0.3168, 0.7798]], "relaxed_in": "r²SCAN", "starting_structure": "a calculated one from the Alexandria database"}, "ground_state": {"method": "r²SCAN", "program": "dft", "energy_above_hull_meV_per_atom": 60, "band_gap_eV": 4.36, "band_gap_with_spin_orbit_eV": 4.34, "magnetic_order": "none"}, "notes_on_the_results": {"on_the_method": {"known_error": "In our tests on ten ionic halides to which it gave 4 to 6 eV, HSE06 was 1.1 to 2.6 eV narrower than the measured band gap."}}, "run_times": {"this_property": ["HSE06 single point with band energies, 2 runs (9 atoms): 20 s (4×4×4 k-mesh, bands at 3 k-points) and 21 s (36 k-points, bands at 2 k-points) on 16 vCPUs (Intel Xeon).", "HSE06+SOC single point with band energies (9 atoms, 36 k-points, bands at 2 k-points): 2.0 min on 16 vCPUs (Intel Xeon).", "Together these used 43 vCPU-minutes."]}}